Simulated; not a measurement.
{"formula": "GeSiO4", "space_group": "I-4", "property": "Seebeck coefficient against doping and temperature", "of": {"carriers": "holes"}, "method": {"name": "Boltzmann equation at a constant relaxation time, on r²SCAN's bands with spin–orbit coupling", "program": "The DFT code and BoltzTraP2 26.3.1"}, "notes": ["BoltzTraP2 interpolated the bands from 145 k-points that symmetry leaves distinct, and misses further points near the edges by about 1 meV.", "Each mass is that of one parabolic band with as many holes and the same conductivity or Seebeck coefficient.", "The values without an axis are for grains of all orientations side by side.", "While one sign of carrier conducts, the coefficient depends on how the relaxation time changes with energy, and not on its length. The second set of values has scattering in proportion to the density of states, which in doped crystals missed measurements by more, nearly always falling short, and sometimes had the wrong sign.", "Doping only moves the Fermi level in the static crystal's bands, which is crude at 10²¹ per cm³. Phonon drag and polarons are left out, and whether the crystal can be so doped or so heated isn't calculated.", "The remaining notes are on the crystal's structure and ground state.", "The gap in r²SCAN is typically 20 to 30% too narrow, by our tests."], "caution": "Some of these results are doubtful; see the notes after them.", "values": {"net_doping_per_cm3": [1e+18, 1e+19, 1e+20, 1e+21], "seebeck_coefficient_microvolt_per_K": {"300 K": [881, 683, 484, 286], "600 K": [924, 726, 528, 329], "900 K": [946, 748, 550, 351]}, "seebeck_coefficient_with_scattering_by_density_of_states_microvolt_per_K": {"300 K": [861, 663, 465, 274], "600 K": [965, 767, 569, 373], "900 K": [1028, 831, 632, 435]}, "seebeck_coefficient_by_axis_microvolt_per_K": {"a": {"300 K": [892, 694, 496, 297], "600 K": [933, 735, 536, 337], "900 K": [952, 754, 555, 356]}, "c": {"300 K": [848, 650, 451, 252], "600 K": [887, 689, 490, 291], "900 K": [916, 718, 520, 321]}}, "conductivity_over_relaxation_time_1e18_per_ohm_m_s": {"300 K": [0.002, 0.02, 0.19, 1.9], "600 K": [0.0013, 0.013, 0.13, 1.3], "900 K": [0.0011, 0.011, 0.11, 1.1]}, "conductivity_over_relaxation_time_by_axis_1e18_per_ohm_m_s": {"a": {"300 K": [0.0022, 0.022, 0.22, 2.1], "600 K": [0.0016, 0.016, 0.16, 1.6], "900 K": [0.0014, 0.014, 0.14, 1.4]}, "c": {"300 K": [0.0015, 0.015, 0.15, 1.4], "600 K": [0.00077, 0.0077, 0.077, 0.74], "900 K": [0.00054, 0.0053, 0.053, 0.52]}}, "fermi_level_below_the_valence_band_top_eV": {"300 K": [-0.21, -0.15, -0.09, -0.03], "600 K": [-0.47, -0.35, -0.24, -0.11], "900 K": [-0.74, -0.56, -0.38, -0.2]}, "conductivity_mass_in_electron_masses": {"300 K": [14, 14, 14, 15], "600 K": [21, 21, 21, 21], "900 K": [26, 26, 26, 26]}, "seebeck_mass_in_electron_masses": {"300 K": [20, 20, 20, 20], "600 K": [14, 14, 14, 14], "900 K": [11, 11, 11, 11]}, "highest_power_factor_over_relaxation_time_1e10_W_per_m_K2_s": {"300 K": 15, "600 K": 14, "900 K": 13}, "doping_at_that_power_factor_per_cm3": {"300 K": 1e+21, "600 K": 1e+21, "900 K": 1e+21}, "seebeck_coefficient_at_that_power_factor_microvolt_per_K": {"300 K": 286, "600 K": 329, "900 K": 351}, "gap_of_these_bands_eV": 5.58}, "structure": {"cell": {"a": 4.965, "c": 7.439}, "sites": [["Ge", "2a", 0, 0, 0], ["Si", "2c", 0, 0.5, 0.25], ["O", "8g", 0.1288, 0.2606, 0.1294]], "relaxed_in": "r²SCAN", "starting_structure": "a calculated one from the Alexandria database"}, "ground_state": {"method": "r²SCAN", "program": "dft", "energy_above_hull_meV_per_atom": 50, "magnetic_order": "none"}, "notes_on_the_results": {"notes": ["The holes are so heavy that they may hop rather than move in bands, which the calculation assumes.", "The bands have a gap of 5.58 eV, against a gap of 5.59 eV without spin–orbit coupling.", "Within 0.3 eV of their top, the valence bands have maxima at a point near k = (0.38, 0.27, 0) (4 valleys), at the zone-boundary point k = (0.5, 0, 0.5) (4 valleys, with one spin, 0.01 eV lower), at the zone-boundary point k = (0, 0, 1) (one valley, shared by 2 bands, 0.03 eV lower), at Γ (one valley, with one spin, 0.06 eV lower) and further off at other points. Here k is in the reciprocal axes of the conventional cell. Valleys with a barrier of under 15 meV between them count as one. Where the coupling parts the spins, a valley that is named for a point may lie beside it.", "The highest power factor is sought among the dopings of 10¹⁷ to 10²¹ per cm³ that give the coefficient the carriers' own sign, and leave the Fermi level within 0.5 eV of the gap. At 300, 600 and 900 K it is still rising at one of those limits."], "on_the_method": {"known_error": "In our only tests with gaps over 1 eV in r²SCAN, on three oxides and TiCoSb, whose gaps reach 2.2 eV, it fell short of all 14 measured coefficients, typically by a third."}}, "run_times": {"this_property": ["r²SCAN+SOC single point with band energies, 2 runs (6 atoms, 5×5×5 k-mesh): 9 s (bands at 67 k-points) and 10 s (bands at 97 k-points) on 16 vCPUs (AMD EPYC).", "r²SCAN+SOC single point with band energies (6 atoms, 5×5×5 k-mesh, bands at 21 k-points): 9 s on 4 vCPUs (AMD EPYC).", "BoltzTraP2, band interpolation and Boltzmann transport (6 atoms, 12 bands, 145 irreducible k-points): 14 s on 4 vCPUs (Intel Xeon).", "BoltzTraP2, band interpolation and search for valleys (6 atoms, 12 bands, 145 irreducible k-points): 5 s on 4 vCPUs (Intel Xeon).", "Together these used 6.9 vCPU-minutes."]}}